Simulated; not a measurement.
{"formula": "Ba6SnNb4O18", "space_group": "R-3m", "property": "refractive index and optical absorption", "method": {"name": "r²SCAN by independent particles, moved to HSE06's gap, without excitons, local fields, phonons or spin–orbit coupling", "program": "dft", "known_error": "In our tests on 54 crystals with direct gaps over 1.2 eV, it missed the refractive index measured below the gap by 3% on average, while Abbe numbers were about a quarter too high, and absorption near the edge was often only half the measured."}, "notes": ["The onsets share the error of HSE06's gap. In our tests on 35 oxides of early transition metals to which it gave over 4 eV, HSE06's gap was always wider than the measured one, mostly an edge of absorption, by 1.0 eV on average.", "The remaining notes are on the crystal's structure and ground state.", "In a wide-gap oxide of Ti, V, Nb, Ta, Mo or W, the gap in r²SCAN is typically 0 to 15% below the measured edge of absorption, by our tests."], "structure": {"cell": {"a": 5.816, "c": 42.607}, "sites": [["Ba", "6c", 0, 0, 0.086], ["Ba", "6c", 0, 0, 0.1864], ["Ba", "6c", 0, 0, 0.3614], ["Sn", "3a", 0, 0, 0], ["Nb", "6c", 0, 0, 0.2762], ["Nb", "6c", 0, 0, 0.4492], ["O", "18h", 0.1635, 0.8365, 0.6944], ["O", "18h", 0.1636, 0.8364, 0.2521], ["O", "18h", 0.1634, 0.8366, 0.5313]], "relaxed_in": "r²SCAN", "starting_structure": "a calculated one from the Materials Cloud three-dimensional crystals database, as copied in the data set Massive Atomic Diversity"}, "values": {"refractive_index_at_long_wavelengths": 2.09, "electronic_permittivity": 4.38, "refractive_index_at_589_nm": 2.14, "refractive_index_at_589_nm_by_polarisation": {"across c": 2.17, "along c": 2.08}, "birefringence_at_long_wavelengths": 0.082, "birefringence_at_589_nm": 0.09, "abbe_number": 31, "onset_of_direct_absorption_at_1_per_μm_eV": 4.97, "onset_above_band_gap_eV": 0.21, "onset_of_direct_absorption_at_10_per_μm_eV": 5.29, "direct_absorption_at_589_nm_per_μm": 0, "efficiency_of_an_ideal_solar_cell_0.5_μm_thick_by_direct_absorption_percent": 0.0}, "ground_state": {"method": "r²SCAN", "program": "dft", "energy_above_hull_meV_per_atom": 0, "magnetic_order": "none"}, "notes_on_the_results": {"notes": ["Every transition is moved up by 1.00 eV, which makes the least direct gap 4.77 eV, as in HSE06. That is also its band gap.", "The transition across r²SCAN's least direct gap, at Γ, is forbidden or nearly so: its Kane energy 2|p|²/m is under 0.01 eV. The first transition at that point whose mean Kane energy is 1 eV or more lies 0.56 eV higher.", "The polarisations' onsets lie close together: their spread, from where one reaches 1 per μm to where all do, is 0.01 eV.", "Up to 12 eV, the mean ε₂, smoothed, has peaks of 7.5 at 6.7 eV and 5.7 at 9.5 eV."]}, "run_times": {"this_property": ["HSE06 single point with band energies (29 atoms, 16 k-points, bands at 5 k-points): 33 s on 16 vCPUs (AMD EPYC).", "r²SCAN single point with independent-particle optics, 2 runs (29 atoms, 49 k-points): 25 s (1 k-point for the optics, 101 empty bands) and 8.6 min (139 empty bands) on 4 vCPUs (AMD EPYC).", "Together these used 45 vCPU-minutes."]}}